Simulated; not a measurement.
{"formula": "Mn3Cr(PO4)6", "space_group": "R3", "property": "effective masses", "method": {"name": "r²SCAN+U without spin–orbit coupling or phonons, as the bare bands' conductivity masses, averaged over each edge's carriers at 300 K", "program": "The DFT code and BoltzTraP2 26.3.1"}, "notes": ["A carrier's mass is the harmonic mean over directions.", "The distance to the next band is the least at one k-point, among the states within 0.1 eV of the edge.", "A density-of-states mass is that of one band with both spins which would hold as many carriers.", "The moments are held in their order, which a real crystal may have lost at 300 K. Another order, even of nearly the same energy, can halve or double a heavy mass.", "These masses can depend strongly on the U, and with the same U two codes differed by a quarter in one of our tests. Real carriers in such a crystal may hop as small polarons, which are left out.", "Coordinates of k are in the reciprocal axes of the conventional cell.", "The remaining notes are on the crystal's structure and ground state.", "In our tests on oxides, the gap in r²SCAN with a U missed measured ones by 0.5 eV on average, and was about as often too wide as too narrow.", "r²SCAN+U can choose the wrong magnetic order, or give one to a crystal that really has none."], "caution": "Some of these results are doubtful; see the notes after them.", "structure": {"cell": {"a": 8.092, "c": 21.354}, "sites": [["Mn", "3a", 0, 0, 0], ["Mn", "3a", 0, 0, 0.2152], ["Mn", "3a", 0, 0, 0.5082], ["Cr", "3a", 0, 0, 0.7213], ["P", "9b", 0.0021, 0.2859, 0.6091], ["P", "9b", 0.0004, 0.7215, 0.1116], ["O", "9b", -0.0175, 0.8114, 0.7704], ["O", "9b", 0.0927, 0.2235, 0.265], ["O", "9b", 0.0858, 0.2179, 0.5573], ["O", "9b", -0.0002, 0.8088, 0.0488], ["O", "9b", 0.1473, 0.4819, 0.3381], ["O", "9b", 0.202, 0.7528, 0.8309], ["O", "9b", 0.1984, 0.7521, 0.1234], ["O", "9b", 0.135, 0.4998, 0.6151]], "relaxed_in": "r²SCAN+U (U = 1.7 eV on Mn and 1 eV on Cr)", "starting_structure": "a calculated one from the Materials Project"}, "values": {"electron_mass_mₑ": 5.2, "electron_masses_by_direction_mₑ": {"in the ab plane": 5.3, "along c": 4.8}, "electron_density_of_states_mass_mₑ": 6.6, "effective_density_of_conduction_states_at_300_K_per_cm3": 4.2e+20, "conduction_bottom_at": "near k = (0.02, 0.02, 0.11)", "distance_to_the_next_conduction_band_of_its_spin_eV": 0.0, "distance_to_the_conduction_bottom_of_the_other_spin_eV": 1.11, "hole_mass_mₑ": 9.8, "hole_masses_by_direction_mₑ": {"in the ab plane": 12, "along c": 7.2}, "hole_density_of_states_mass_mₑ": 11, "effective_density_of_valence_states_at_300_K_per_cm3": 9.4e+20, "valence_top_at": "near k = (0.55, −0.35, 0.52)", "distance_to_the_next_valence_band_of_its_spin_eV": 0.0, "distance_to_the_valence_top_of_the_other_spin_eV": 0.04}, "ground_state": {"method": "r²SCAN+U", "program": "dft", "energy_above_hull_meV_per_atom": 69, "magnetic_order": "ferromagnetic", "kind_of_order_is_decided_in_this_method": false}, "notes_on_the_results": {"notes": ["HSE06 puts the conduction bottom near k = (0.55, −0.35, 0.52), so the electrons' masses may differ from these.", "The gap of these bands, 0.40 eV, is well under HSE06's, 1.04, but HSE06 can overstate the gaps of such compounds, so either may be the nearer.", "The real crystal may be a metal, without these band edges.", "The remaining notes are on the crystal's structure and ground state.", "The crystal's relaxation moved far from the starting structure.", "The magnetic order is undecided, since the lowest states are too close to rank with confidence."], "on_the_method": {"known_error": "We have no test on magnets or on bands as narrow as its electrons' and holes', whose masses depend strongly on the functional and the U, and whose real carriers often hop as small polarons."}}, "run_times": {"this_property": ["r²SCAN+U single point with band energies, 6 runs (34 atoms, 128 k-points, spin-polarised): from 47 s (bands at 23 k-points) to 8.5 min (bands at 320 k-points) on 16 vCPUs, summing to 20 min.", "BoltzTraP2, band interpolation and Boltzmann transport (34 atoms, 20 bands, 440 irreducible k-points): 12 s on 4 vCPUs (AMD EPYC).", "Together these used 5.4 vCPU-hours."]}}